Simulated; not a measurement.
{"formula": "Cs2NiP2", "space_group": "Cmcm", "property": "effective masses", "method": {"name": "r²SCAN+rVV10 without spin–orbit coupling or phonons, as the bare bands' conductivity masses, averaged over each edge's carriers at 300 K", "program": "The DFT code and BoltzTraP2 26.3.1", "known_error": "We have no test on the edges of a gap that may lie between d levels, whose masses depend strongly on the functional."}, "notes": ["A carrier's mass is the harmonic mean over directions.", "The distance to the next band is the least at one k-point, among the states within 0.1 eV of the edge.", "Values are capped at 50 mₑ. A heavier mass is only rough, and the interpolation's noise can make it far too light.", "Coordinates of k are in the reciprocal axes of the conventional cell."], "caution": "Some of these results are doubtful; see the notes after them.", "structure": {"cell": {"a": 6.905, "b": 14.37, "c": 5.87}, "sites": [["Cs", "4c", 0, 0.2131, 0.25], ["Cs", "4c", 0, 0.5914, 0.25], ["Ni", "4a", 0, 0, 0], ["P", "8g", 0.1573, 0.9105, 0.25]], "relaxed_in": "r²SCAN+rVV10", "starting_structure": "a calculated one, made by putting other elements into a structure from the Materials Project or the Crystallography Open Database and relaxing it with the learned potential PET-OMat"}, "values": {"electron_mass_mₑ": 0.75, "electron_masses_by_direction_mₑ": {"along a": 0.62, "along c": 0.79, "along b": 0.88}, "electron_density_of_states_mass_mₑ": 1.8, "effective_density_of_conduction_states_at_300_K_per_cm3": 6.1e+19, "conduction_bottom_at": "near k = (0.38, 1, 0.29)", "distance_to_the_next_conduction_band_eV": 0.39, "hole_mass_mₑ": 2.3, "hole_masses_by_direction_mₑ": {"along c": 0.8, "along a": 17, "along b": "over 50"}, "hole_density_of_states_mass_mₑ": 4.9, "effective_density_of_valence_states_at_300_K_per_cm3": 2.8e+20, "valence_top_at": "Γ", "distance_to_the_next_valence_band_eV": 0.45}, "ground_state": {"method": "r²SCAN+rVV10", "program": "dft", "energy_above_hull_meV_per_atom": 0, "magnetic_order": "none"}, "notes_on_the_results": {"notes": ["Holes, whose edge lies at Γ: 0.80 mₑ along c, 16.6 along a and 76 along b, with a harmonic mean of 2.28. Their density-of-states mass, with all bands and valleys, is 4.94 mₑ. At the edge's own wavevector, the next band lies 0.77 eV lower. Among the states within 0.1 eV of the edge, that vertical distance falls to about 0.45 eV.", "HSE06 puts the valence top at zone-boundary point k = (0, 0, 0.5), so the holes' masses may differ from these.", "The gap of these bands, 0.64 eV, is well under HSE06's with spin–orbit coupling, 1.59, but HSE06 can overstate the gaps of such compounds, so either may be the nearer.", "The remaining notes are on the crystal's structure and ground state.", "At its size, the gap in r²SCAN+rVV10 is typically 20 to 40% too narrow, by our tests, and can be under half the real one."]}, "run_times": {"this_property": ["r²SCAN+rVV10 single point with band energies, 6 runs (10 atoms, 96 k-points): from 7 s (bands at 251 k-points) to 40 s (bands at 258 k-points) on 16 vCPUs, summing to 1.8 min.", "r²SCAN+rVV10 single point with band energies (10 atoms, 96 k-points, bands at 1 k-point): 12 s on 4 vCPUs (Intel Xeon).", "BoltzTraP2, band interpolation and Boltzmann transport (10 atoms, 5 bands, 578 irreducible k-points): 14 s on 4 vCPUs (Intel Xeon).", "Together these used 30 vCPU-minutes."]}}